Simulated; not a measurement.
{"formula": "Ag2CuGaS4", "space_group": "I-4", "property": "plasma frequency and Fermi velocity", "method": {"name": "r²SCAN", "program": "The DFT code and BoltzTraP2 26.3.1", "known_error": "In our tests on 28 metals, its plasma frequencies missed the measured ones by 13% in the median and were mostly too high, most of all in the magnets Fe and FeSn, at 1.7 and 2.6 times the measured."}, "notes": ["BoltzTraP2 interpolated the bands from 242 irreducible k-points. The sums over the Fermi surface are at 300 K, without spin–orbit coupling. The plasma frequency is Drude's, unscreened. All electrons are taken to have one mean free path λ, which isn't calculated. Correlations that make electrons heavier are left out.", "These are the figures of the magnetic order that is given, and can change much with that order."], "caution": "The crystal's structure or ground state is in some doubt; see the notes after the results.", "values": {"plasma_frequency_eV": 2.74, "rms_fermi_velocity_1e5_m_per_s": 2.66, "resistivity_times_mean_free_path_1e-16_ohm_m2": 20.5, "lowest_plasma_frequency_eV": 2.67, "highest_plasma_frequency_eV": 2.78, "resistivity_times_mean_free_path_along_best_axis_1e-16_ohm_m2": 19.5, "resistivity_times_mean_free_path_along_worst_axis_1e-16_ohm_m2": 22.7}, "structure": {"cell": {"a": 5.596, "c": 10.53}, "sites": [["Ag", "2a", 0, 0, 0], ["Ag", "2c", 0, 0.5, 0.25], ["Cu", "2b", 0, 0, 0.5], ["Ga", "2d", 0, 0.5, 0.75], ["S", "8g", 0.2158, 0.248, 0.624]], "relaxed_in": "r²SCAN", "starting_structure": "a calculated one from the Alexandria database"}, "ground_state": {"method": "r²SCAN", "program": "dft", "energy_above_hull_meV_per_atom": 71, "magnetic_order": "ferromagnetic", "kind_of_order_is_decided_in_this_method": false}, "notes_on_the_results": {"notes": ["The plasma frequency is 2.78 eV in the ab plane and 2.67 along c, with a root mean square of 2.74.", "The resistivity times λ is 19.5 × 10⁻¹⁶ Ω m² in the ab plane and 22.7 along c, with a harmonic mean of 20.5.", "The mean plasma frequency is 1.95 eV for the majority spin and 1.93 eV for the minority spin, which add in squares. In these sums the two spins have 0.49 and 0.35 states per eV and atom, with root-mean-square velocities of 2.47 and 2.90 × 10⁵ m/s. With one relaxation time, the current's spin polarisation is 1%, in favour of the majority spin.", "The remaining notes are on the crystal's structure and ground state.", "The magnetic order is undecided, since the lowest states are too close to rank with confidence. DFT often gives a metal weak moments that the real one lacks, so this one's may not be real."]}, "run_times": {"this_property": ["r²SCAN single point with band energies, 3 runs (8 atoms, 600 k-points, spin-polarised): from 26 s (bands at 67 k-points) to 45 s (bands at 320 k-points) on 16 vCPUs (AMD EPYC), summing to 1.8 min.", "BoltzTraP2, band interpolation and Boltzmann transport, 2 runs (8 atoms): 3 s (7 bands, 67 irreducible k-points) and 4 s (8 bands, 242 irreducible k-points) on 4 vCPUs (AMD EPYC).", "Together these used 29 vCPU-minutes."]}}